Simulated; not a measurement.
{"formula": "HfO2", "space_group": "P2_1/c", "property": "the band gap in LAK, TASK, mTASK or HLE17, semilocal stand-ins for a hybrid", "method": {"name": "a meta-GGA made for gaps, starting from the crystal as relaxed in r²SCAN", "program": "VASP 6.6.1", "settings": {"functional": "HLE17"}, "run_in": "HLE17", "in_general": "Each meta-GGA is self-consistent on the ground state's structure and magnetic order, without spin–orbit coupling. In our tests against measured gaps, mean errors for s–p semiconductors and wide-gap insulators were: TASK +0.1 and −0.5 eV, mTASK +0.4 and +0.5, LAK −0.2 and −2.4, HLE17 −0.3 and −1.7, and r²SCAN −0.6 and −2.5. All were low for oxides with empty d shells, and TASK averaged −0.7 in oxides and fluorides. VASP gives the levels, and our own scripts find the band edges. Any check in GPAW calls Libxc through a wrapper of our own for LAK and HLE17, and makes some of its PAW files afresh.", "caveats": ["HLE17's authors scaled its exchange and correlation empirically, partly to match semiconductors' measured band gaps, and this crystal may have been among those used."]}, "structure": {"cell": {"a": 5.114, "b": 5.181, "c": 5.296, "beta": 99.49}, "sites": [["Hf", "4e", 0.2238, 0.0419, 0.2919], ["O", "4e", 0.0521, 0.7424, 0.5214], ["O", "4e", 0.4302, 0.1665, 0.6558]], "relaxed_in": "r²SCAN", "starting_structure": "a measured one from the Crystallography Open Database"}, "values": {"band_gap_in_HLE17_in_eV": 4.45, "excess_of_the_least_direct_gap_over_the_band_gap_in_HLE17_in_eV": 0.07}, "notes_on_the_results": {"notes": ["Band gap in HLE17, by VASP, on the structure that r²SCAN gave: 4.45 eV, indirect, from Γ to the zone-boundary point k = (0.5, 0, 0). The least direct gap is 4.52 eV, at a point near k = (0.48, 0, 0.07). Here k is in the reciprocal axes of the conventional cell.", "Band gap in r²SCAN itself, by our DFT code in the ground state: 4.59 eV, indirect, from Γ to the zone-boundary point k = (0.5, 0, 0)."]}, "run_times": {"this_calculation": ["VASP, HLE17 ground state and band-edge search (12 atoms, 72 k-points): 4.5 min on 16 vCPUs (AMD EPYC)."]}}